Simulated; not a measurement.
{"formula": "YPd7Si2", "space_group": "I4/mmm", "property": "plasma frequency and Fermi velocity", "method": {"name": "r²SCAN", "program": "The DFT code and BoltzTraP2 26.3.1", "known_error": "In our tests on 28 metals, its plasma frequencies missed the measured ones by 13% in the median and were mostly too high, most of all in the magnets Fe and FeSn, at 1.7 and 2.6 times the measured."}, "notes": ["BoltzTraP2 interpolated the bands from 302 irreducible k-points. The sums over the Fermi surface are at 300 K, without spin–orbit coupling. The plasma frequency is Drude's, unscreened. All electrons are taken to have one mean free path λ, which isn't calculated. Correlations that make electrons heavier are left out."], "structure": {"cell": {"a": 4.004, "c": 20.025}, "sites": [["Y", "2a", 0, 0, 0], ["Pd", "2b", 0, 0, 0.5], ["Pd", "4d", 0, 0.5, 0.25], ["Pd", "8g", 0, 0.5, 0.108], ["Si", "4e", 0, 0, 0.3244]], "relaxed_in": "r²SCAN", "starting_structure": "a calculated one from the Alexandria database"}, "values": {"plasma_frequency_eV": 4.17, "rms_fermi_velocity_1e5_m_per_s": 6.45, "resistivity_times_mean_free_path_1e-16_ohm_m2": 19.3, "lowest_plasma_frequency_eV": 3.91, "highest_plasma_frequency_eV": 4.3, "resistivity_times_mean_free_path_along_best_axis_1e-16_ohm_m2": 18.4, "resistivity_times_mean_free_path_along_worst_axis_1e-16_ohm_m2": 21.5}, "ground_state": {"method": "r²SCAN", "program": "dft", "energy_above_hull_meV_per_atom": 44, "magnetic_order": "none"}, "notes_on_the_results": {"notes": ["The plasma frequency is 4.30 eV in the ab plane and 3.91 along c, with a root mean square of 4.17. On their own k-mesh, these sums have 0.26 states per eV and atom at the Fermi level.", "The resistivity times λ is 18.4 × 10⁻¹⁶ Ω m² in the ab plane and 21.5 along c, with a harmonic mean of 19.3."]}, "run_times": {"this_property": ["r²SCAN single point with band energies (10 atoms, 288 k-points, bands at 60 k-points): 15 s on 4 vCPUs (AMD EPYC).", "r²SCAN single point with band energies, 4 runs (10 atoms, 288 k-points): from 11 s (bands at 157 k-points) to 17 s (bands at 320 k-points) on 16 vCPUs (AMD EPYC), summing to 60 s.", "BoltzTraP2, band interpolation and Boltzmann transport, 3 runs (10 atoms, 5 bands): from 6 s (60 irreducible k-points) to 6 s (302 irreducible k-points) on 4 vCPUs (AMD EPYC), summing to 18 s.", "Together these used 18 vCPU-minutes."]}}